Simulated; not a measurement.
{"formula": "Li4GeS4", "space_group": "Pnma", "property": "relaxed structure and ground state", "method": {"name": "BLYP", "program": "dft", "in_general": "The crystal is relaxed with density functional theory in a plane-wave PAW code, using BLYP, a GGA functional, with spin. DFT starts from a learned potential's guess (PET-MAD or PET-OMat) where that lies near the starting structure, and from the starting structure too where the guess goes far. A few collinear magnetic orders are tried wherever a moment survives, and the relaxation keeps the starting symmetry unless such an order lowers it. All this is at 0 K, for perfectly ordered crystals, without zero-point energy, spin–orbit coupling, a Hubbard U or long-range dispersion forces."}, "structure": {"cell": {"a": 14.213, "b": 7.903, "c": 6.375}, "sites": [["Li", "4a", 0, 0, 0], ["Li", "4c", 0.086, 0.25, 0.3716], ["Li", "8d", 0.1788, 0.5045, 0.8135], ["Ge", "4c", 0.4102, 0.25, 0.8468], ["S", "4c", 0.0633, 0.25, 0.766], ["S", "4c", 0.411, 0.25, 0.2011], ["S", "8d", 0.1557, 0.5124, 0.212]], "relaxed_in": "BLYP", "starting_structure": "a measured one from the Crystallography Open Database", "before_relaxation": {"space_group": "Pnma", "cell": {"a": 14.034, "b": 7.755, "c": 6.15}, "sites": [["Li", "4a", 0, 0, 0], ["Li", "4c", 0.0873, 0.25, 0.3685], ["Li", "8d", 0.1768, 0.5027, 0.8003], ["Ge", "4c", 0.4108, 0.25, 0.8506], ["S", "4c", 0.061, 0.25, 0.7685], ["S", "4c", 0.4129, 0.25, 0.2034], ["S", "8d", 0.1572, 0.5149, 0.2242]]}}, "values": {"volume_Å3_per_atom": 19.89, "density_g_per_cm3": 2.12, "formation_energy_eV_per_atom": -1.164, "band_gap_eV": 2.34, "least_direct_gap_eV": 2.45, "magnetic_order": "none"}, "measured": ["Measured at an unlisted temperature: a = 14.034 Å, b = 7.755 Å and c = 6.150 Å (Solid State Ionics 154, 789, 2002; COD 1531922). The relaxed volume is 7.0% larger. In the measured cell, the relaxed fractional coordinates put every atom within 0.09 Å of its measured place."], "notes_on_the_results": {"notes": ["Relaxed Li₄GeS₄: space group Pnma, 36 atoms in the primitive cell, 19.89 Å³ per atom, 2.12 g/cm³", "Neighbours: Li1 has 6 S (2 at 2.60, 2 at 2.63 and 2 at 3.02 Å) and 2 Li at 2.81 Å [LiS₆ octahedron, uneven bonds, angles 87 to 93°]. Li2 and Li3 have 4 S at 2.43 to 2.61 Å [LiS₄, with angles of 93 to 122°]. Ge has 4 S (1 at 2.26, 2 at 2.27 and 1 at 2.29 Å) [GeS₄ tetrahedron, angles 106 to 112°]. S1 has 1 Ge at 2.29 Å and 5 Li (1 at 2.53, 2 at 2.61 and 2 at 2.63 Å). S2 has 1 Ge at 2.26 Å and 5 Li (2 at 2.43, 1 at 2.53 and 2 at 3.02 Å). S3 has 1 Ge at 2.27 Å and 4 Li at 2.44 to 2.60 Å. The shortest Li–Ge distance is 3.08 Å.", "Formation energy: −1.164 eV per atom, from bcc Li (space group Im-3m), Ge (space group Fd-3m) and orthorhombic S₈ (space group Fddd).", "Magnetism: no moments survive from a start with parallel spins.", "Band gap (BLYP): 2.34 eV, indirect, from Γ to a point near k = (0, 0, 0.33). The least direct gap is 2.45 eV, at a point near k = (0, 0, 0.33). Here k is in the reciprocal axes of the conventional cell."]}, "run_times": {"this_calculation": ["The learned potential PET-MAD, first guess at the structure, which DFT may not use (36 atoms): 14 s on 4 vCPUs (Intel Xeon).", "BLYP single point (36 atoms, 18 k-points, spin-polarised): 27 s on 4 vCPUs (AMD EPYC).", "BLYP single point (36 atoms, 60 k-points): 6 s on 16 vCPUs (AMD EPYC).", "BLYP relaxation (36 atoms, 18 k-points, 6 steps): 8 s on 16 vCPUs (AMD EPYC).", "BLYP single point with band energies, 2 runs (36 atoms, 18 k-points): 5 s (bands at 12 k-points) and 8 s (bands at 36 k-points) on 16 vCPUs (AMD EPYC).", "Together these used 9.9 vCPU-minutes."]}}